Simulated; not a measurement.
{"formula": "CuInSiTe4", "space_group": "I-4", "property": "Pockels effect", "method": {"name": "r²SCAN perturbation theory for χ⁽²⁾, the Raman tensors and the Born charges, and r²SCAN+rVV10 finite displacements for the vibrations at Γ, in a clamped cell at 0 K and at low optical frequency", "program": "The DFT code, with our own scripts for combining those by Veithen, Gonze and Ghosez's formula", "known_error": "In our tests on three crystals whose gaps in r²SCAN are under 1.5 eV, CdSe's r was 0.9 times the measured one, GaAs's 1.4 times, and CuCl's had the wrong sign."}, "notes": ["r is in Voigt's notation, with x, y and z along a, b and c. Symmetry gives the entries that aren't listed, and all change sign in the inverted crystal.", "Each largest value is over all polarisations of the light and directions of the field. The field's sense, which isn't given, is the one that makes r positive, and its parts' signs follow that.", "A field E changes the refractive index n by −n³rE/2.", "Copper's filled 3d levels lie too high in r²SCAN, which often makes the gap far too narrow, so the electrons' response may be several times too large.", "The values leave out spin–orbit coupling.", "The remaining notes are on the crystal's structure and ground state.", "r²SCAN+rVV10 puts Cu's and Ag's filled d levels too high, so such a compound's gap is typically 0.6 to 1.1 eV too narrow, and can close.", "With spin–orbit coupling a gap in r²SCAN+rVV10 is usually too narrow, so it needn't be nearer the real one than the gap without."], "structure": {"cell": {"a": 6.192, "c": 11.266}, "sites": [["Cu", "2a", 0, 0, 0], ["In", "2b", 0, 0, 0.5], ["Si", "2c", 0, 0.5, 0.25], ["Te", "8g", 0.2335, 0.2324, 0.1383]], "relaxed_in": "r²SCAN+rVV10", "starting_structure": "a calculated one, made by putting other elements into a structure from the Materials Project or the Crystallography Open Database and relaxing it with the learned potential PET-OMat"}, "values": {"largest_r_pm_per_V": 6.28, "largest_n3r_pm_per_V": 192, "largest_n3r_over_the_permittivity_along_the_field_pm_per_V": 16.3, "of_the_largest_r": {"light_polarised": "at θ = 52° from z and φ = 32° from x", "field": "at θ = 60° from z and φ = 34° from x", "electrons_part_pm_per_V": 5.3, "ions_part_pm_per_V": 0.98, "clamped_permittivity_along_the_field": 11.8, "vibrations_that_give_most": [{"frequency_cm-1": 54, "part_pm_per_V": 0.9, "kinetic_energy": "73% on Te, 16% on In and 11% on Cu"}]}, "r_pm_per_V": {"r41": -5.14, "r63": -4.51, "r51": -2.28, "r13": -2.19}, "electrons_parts_pm_per_V": {"r41": -3.91, "r63": -3.92, "r51": -2.53, "r13": -2.53}, "ions_parts_pm_per_V": {"r41": -1.22, "r63": -0.6, "r51": 0.25, "r13": 0.34}, "refractive_indices_for_light_polarised": {"across c": 3.124, "along c": 3.126}}, "ground_state": {"method": "r²SCAN+rVV10", "program": "dft", "energy_above_hull_meV_per_atom": 18, "magnetic_order": "none"}, "notes_on_the_results": {"notes": ["The electrons' response keeps r²SCAN's own gap, which is about 1.3 eV on its k-mesh, though a mesh can miss the band edges. The cell is clamped, as above its acoustic resonances, so the part that a piezoelectric strain adds is left out.", "The product n³r is largest for about the same light and field as r.", "The ratio of n³r to the clamped permittivity along the field is largest for about the same light and field as r."]}, "run_times": {"this_property": ["r²SCAN DFPT Raman tensors and χ⁽²⁾ with their ground state (7 atoms, 4×4×4 k-mesh, 9×9×9 k-mesh for the density and further k-points of its own for the field's response): 7.4 min on 16 vCPUs (AMD EPYC).", "r²SCAN+rVV10 finite-difference Γ-point phonons with their ground state (7 atoms, 5×5×5 k-mesh): 53 s on 16 vCPUs (AMD EPYC).", "r²SCAN DFPT permittivity and Born charges with their ground state (7 atoms, 5×5×5 k-mesh, further k-points of its own for the field's response): 79 s on 4 vCPUs (Intel Xeon 6975P-C).", "Together these used 2.3 vCPU-hours."]}}